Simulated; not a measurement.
{"formula": "Ba2ScO4", "space_group": "I4/mmm", "property": "surface energy and work function", "of": {"face": "(1 0 3)", "termination": "half a plane of ScO, with Ba at 0.22 Å beneath it as cut"}, "method": {"name": "r²SCAN on a slab", "program": "dft", "known_error": "In our r²SCAN tests on four faces of Fe and Ni, work functions were 0.25 to 1.0 eV too low, and Fe's mean surface energy matched measurement; other magnets' are untested."}, "notes": ["The slab was started in the crystal's magnetic order, and no other was tried at the face.", "The surface stress is rough: in our test on one face of a metal, it went from 0.8 to 1.9 N/m with the mesh and the thickness.", "The cut leaves half of one plane on each side, and a face that ends in a whole plane can have very different values.", "The cut breaks 20.9 Ba–O (2.65 to 2.96 Å) and 5.2 Sc–O (2.09 to 2.12 Å) bonds per nm², for the two new faces together.", "The slab is bare and stoichiometric. A learned potential (PET-OMat) chose its cut and starting positions, from which r²SCAN relaxed it. A reconstruction may have been missed, and no other thickness was tried.", "The remaining notes are on the crystal's structure and ground state.", "r²SCAN can give a metal moments that are too large, or that the real one lacks, and can choose the wrong order."], "caution": "The crystal's structure or ground state is in some doubt; see the notes after the results.", "structure": {"cell": {"a": 4.175, "c": 13.335}, "sites": [["Ba", "4e", 0, 0, 0.3579], ["Sc", "2a", 0, 0, 0], ["O", "4c", 0, 0.5, 0], ["O", "4e", 0, 0, 0.1591]], "relaxed_in": "r²SCAN", "starting_structure": "a calculated one from the Open Quantum Materials Database", "slab": {"atoms": 56, "thickness_A": 12.2, "surface_cell": {"a": 4.18, "b": 18.3, "gamma": 90.0}}}, "values": {"surface_energy_J_per_m2": 0.88, "work_function_eV": 3.55, "tensile_surface_stress_averaged_over_directions_N_per_m": 0.3, "outer_atoms_move_out_from_slab_middle_A": {"Sc": -0.31, "O": 0.17}}, "ground_state": {"method": "r²SCAN", "program": "dft", "energy_above_hull_meV_per_atom": 57, "magnetic_order": "ferromagnetic"}, "notes_on_the_results": {"notes": ["Another cut of this face gives 0.89 J/m².", "The remaining notes are on the crystal's structure and ground state.", "The crystal's carriers and moments are those of holes in its anions' p bands. A functional without exact exchange spreads such holes too far, and so can a hybrid on the same symmetric structure. A real crystal would probably trap them, on single anions or in bonds between two, and not be a magnetic metal."]}, "run_times": {"this_property": ["The learned potential PET-OMat, first guess at the structure, which DFT may not use (7 atoms): 7 s on 4 vCPUs (AMD EPYC).", "The learned potential PET-OMat, screening and relaxations of candidate slabs, 3 runs (at most 96 atoms): from 43 s (1 face) to 3.4 min (13 faces) on 16 vCPUs (AMD EPYC), summing to 5.0 min.", "r²SCAN relaxation in a fixed cell, 5 runs (spin-polarised, cell with vacuum): from 17 s (14 atoms, 81 k-points, 4 steps) to 4.9 min (56 atoms, 18 k-points, 12 steps) on 16 vCPUs (AMD EPYC), summing to 14 min.", "r²SCAN single point, 9 runs (spin-polarised): from 17 s (7 atoms, 1,690 k-points) to 3.6 min (56 atoms, 39 k-points, cell with vacuum) on 16 vCPUs (AMD EPYC), summing to 15 min.", "r²SCAN single point with band energies (42 atoms, 56 k-points, bands at 20 k-points, spin-polarised, cell with vacuum): 2.9 min on 16 vCPUs (AMD EPYC).", "Together these used 9.8 vCPU-hours.", "These runs were for 5 cuts of its faces together."]}}